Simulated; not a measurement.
{"fragment": "Hf(HCl)(NH2)Cl3", "formula": "HfH3NCl4", "face": "HfN(100)", "about": "Part of a network of reactions for the thermal atomic layer deposition of HfN on itself. The slab was cut from the crystal at rev-vdW-DF2's lattice (a = 4.529 Å), and is 6.9 Å thick, with its lowest 50% of atoms held and Hf and N outermost. In rev-vdW-DF2 it had the lowest surface energy of 6 endings with the film's own formula, of 6 low-index faces that aren't polar, each in its smallest cell. In rev-vdW-DF2's tests of this slab with Cl, CO and an adatom, a finer k-mesh than the energies' moved an energy of adsorption by up to 0.02 eV (1.1%), a wider cell (where the site was the same) by 0.01 eV (0.6%), and more held layers by 0.07 eV (3.0%), where the percentages are of those energies' mean size. Its low work function can bring the program's warning of density in the vacuum, but 7.5 Å more vacuum moved the energies of NH₃, NH₂ and Br by at most 0.001 eV (0.1% of their binding). Vibrations are taken on a rigid slab, so by the reduced mass the stretch of a bond to one of its N, other than H's, can be a quarter or more too low.", "method": "Plane-wave PAW DFT. rev-vdW-DF2 made the structures and vibrations, from starts that learned potentials proposed, and r²SCAN+rVV10, optB88-vdW and RPBE are single points on those structures. optB88-vdW is close kin to rev-vdW-DF2, so their agreement shows little, and RPBE has no dispersion, so it binds large fragments too weakly. A star marks what is adsorbed. Each fragment is alone in its cell on a clean face, where a film that grows is crowded and rough. Energies are electronic, with no zero-point energy unless they say so. The slab is Hf40N40, with its lowest 40 atoms held, in a cell of 1.03 nm² by 25 Å, with a dipole correction. Its k-mesh is 2×2 shifted for structures and 3×3 for energies, which are extrapolated from a Gaussian smearing of 0.2 eV. Each energy had a search for lower electronic states. rev-vdW-DF2's also tested for a magnet, and the other methods have spin only where it found one. Free molecules and solids were relaxed in rev-vdW-DF2 too, in cells and meshes of their own, and each method has one cutoff for them and the slab. Atoms count as bonded within 1.22 times the sum of their covalent radii plus 0.1 Å, and hollows of different stacking aren't told apart. Wavenumbers are with the slab held still, so by the reduced mass the stretch of a bond to one of its atoms is too low, by up to about half where that atom is much the lighter.", "search": "The learned potential PET-MAD relaxed 112 starts, which were made by docking it at random sites. It then tried 96 changes to the lowest. Another learned potential relaxed 144 more starts. DFT relaxed 2 of the proposed structures.", "known_errors": ["Against 9 binding energies of H, O and small molecules on Ru, Rh and Ir, derived from measurements, the mean absolute error was 0.33 eV (29% of the mean size) in rev-vdW-DF2, 0.49 (43%) in r²SCAN+rVV10, 0.33 (29%) in optB88-vdW and 0.29 (25%) in RPBE. In rev-vdW-DF2, all of them were too strong. RPBE's error is mostly that of NH₃ and two alkanes, which it binds too weakly or not at all. In rev-vdW-DF2, 7 differences between them of over 0.2 eV (0.61 on average) were 25% off, and 100% had the right sign. So rev-vdW-DF2 missed our pass mark (0.2 eV and 25%, with differences under 50% off and 85% right in sign). Trends between faces are barely tested. No measured case had a halogen, a precursor or a large ligand, or was on Mo or a compound.", "In all 26 whole reactions that were checked against tabulated enthalpies (of metal halides, carbonyls and RuO₄), all four methods put the way from the gaseous precursor to the film too far uphill, by a mean 1.6 to 1.9 eV a molecule (47% to 57% of the mean size). Their spread doesn't show this error, and how it's shared among the steps is unknown.", "A random 75 early fragments were searched again, about three times as hard and from another seed. In rev-vdW-DF2 that found a state over 0.1 eV lower (3% of a mean formation energy) in 6 of them, by at most 0.8 eV. The larger ones among them had had about 50 to 65 starts on PET-MAD, where later ones have 112."], "first_starts_that_became_something_else_on_PET-MAD": {"Hf(NH2)Cl4* + H*": 51, "Hf(NH3)Cl4*": 13, "Hf(NH2)Cl3* + Cl* + H*": 10, "Hf(NH2)Cl3* + HCl*": 7, "others": 6}, "formation_energy_eV": {"reaction": "Hf(solid) + 4 HCl(g) + NH3(g) → Hf(HCl)(NH2)Cl3* + 2 H2(g)", "rev-vdW-DF2": -9.54, "r²SCAN+rVV10": -10.49, "optB88-vdW": -10.02, "RPBE": -7.36, "range": "3.13 eV, 33% of their mean size (0.95 eV without RPBE)", "signs": "agree"}, "in_rev-vdW-DF2": {"bonded": "Hf to 4 Hf and 1 N; Cl to 1 Hf (×3); N to 1 Hf", "bonds_to_the_slab_Å": {"Hf1–N(s)": [2.14], "Hf1–Hf(s)": [3.17, 3.17, 3.17, 3.19], "Cl4–Hf(s)": [2.63], "Cl5–Hf(s)": [2.62], "Cl6–Hf(s)": [2.62], "N7–Hf(s)": [2.27]}, "own_bonds_Å": {"Hf1–Cl2": 2.9, "Cl2–H3": 1.3, "Hf1–Cl4": 2.53, "Hf1–Cl5": 2.54, "Hf1–Cl6": 2.51, "Hf1–N7": 2.2, "N7–H8": 1.03, "N7–H9": 1.03}, "bader_charge_e": -0.87, "bader_charges_e": {"Hf1": 1.92, "Cl2": -0.29, "H3": 0.3, "Cl4": -0.73, "Cl5": -0.73, "Cl6": -0.71, "N7": -1.32, "H8": 0.34, "H9": 0.34}, "work_function_eV": {"clean": 2.87, "with_it": 2.87}, "d_band_centre_of_the_bonded_atoms_when_clean_eV": 1.44, "largest_move_of_a_slab_atom_Å": 0.15, "wavenumbers_cm-1": "50 52 70 75 78 109 113 114 156 168 175 186 191 199 251 260 271 353 364 464 512 656 671 1483 2722 3333 3410", "structure_Å": "Hf1 0.00 0.00 2.17; Cl2 -0.12 -0.03 5.06; H3 -0.59 -1.25 5.05; Cl4 -1.17 -2.20 2.60; Cl5 2.24 -1.13 2.58; Cl6 1.04 2.24 2.59; N7 -1.97 0.97 2.27; H8 -2.72 0.43 2.71; H9 -1.98 1.90 2.71; Hf(s) 1.01 2.05 -0.02; Hf(s) 2.04 -1.03 -0.02; Hf(s) -2.07 1.03 0.01; Hf(s) -1.04 -2.06 -0.03; N(s) -0.02 0.00 0.03"}, "doubts": ["Some of these results are doubtful; see the notes after them."], "notes_on_the_results": {"doubts": ["In DFT 1 of its 2 starts didn't stay whole, and the lowest of those became Hf(NH)Cl4* + H2*, so this minimum may be a high and short-lived one, whose energy is no guide to how strongly the face binds it."]}, "run_times": ["a search for a fragment's poses with the learned potential PET-MAD (89 atoms): 682 s on 16 vCPUs (AMD EPYC).", "relaxations with a learned potential, and not DFT (89 atoms): 25 s on one shared H100.", "rev-vdW-DF2 relaxation of a slab, 3 runs (80 to 89 atoms): 41 to 776 s each on 16 vCPUs (AMD EPYC).", "rev-vdW-DF2 single point on a slab, with a search for lower electronic states, 3 runs (80 to 89 atoms): 50 to 721 s each on 16 vCPUs (AMD EPYC, Intel Xeon).", "r²SCAN+rVV10 single point on a slab, with a search for lower electronic states, 2 runs (80 to 89 atoms): 185 to 229 s each on 16 vCPUs (AMD EPYC).", "optB88-vdW single point on a slab, with a search for lower electronic states, 2 runs (80 to 89 atoms): 68 to 158 s each on 16 vCPUs (AMD EPYC, Intel Xeon).", "RPBE single point on a slab, with a search for lower electronic states, 2 runs (80 to 89 atoms): 58 to 60 s each on 16 vCPUs (AMD EPYC).", "rev-vdW-DF2 force constants of an adsorbate by finite differences in the DFT code, 2 runs (89 atoms): 1,332 to 1,503 s each on 16 vCPUs (Intel Xeon)."]}